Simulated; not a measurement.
{"formula": "Ga2O3", "space_group": "C2/m", "property": "point defect", "of": {"defect": "interstitial Na"}, "method": {"name": "r²SCAN supercell at one k-point, searched from several starting structures in PBEsol, corrected for its size, and set against HSE06's band edges, with the energies of the states that are stable or nearly so from a larger supercell of 160 atoms", "program": "VASP 6.6.1, with our DFT code for the band edges and the permittivity, and pydefect 0.10.1 for the correction", "known_error": "This sort of defect wasn't checked systematically, but donors' levels deeper than 0.1 eV were 0.4 eV from measured ones on average, and anion vacancies' 0.6 eV; formation energies were 0.5 eV off for Schottky and Frenkel pairs, nearly all in halides, and a like calculation of neutral oxygen vacancies was 0.8 eV off; those tests had no larger supercell."}, "notes": ["Charges from +1 to −1 were calculated, in a supercell of 80 atoms whose images lie 9.5 Å apart. There, at one mean-value k-point, away from Γ, VASP relaxed 21 defect structures with PBEsol, and then, with r²SCAN, the best at each charge that the defect held. A relaxation stops, often at its first step in the second functional, once it is predicted to gain under 4 meV more in the first or 8 meV in the second, and that gain is counted. One that runs out of steps may have up to 50 meV left. The size correction (after Kumagai and Oba) uses a static permittivity of 10.0 to 12.4 by axis.", "Only its likeliest places were calculated, so a lower one may have been missed. Only the nearest neighbours are listed, so longer bonds may be left out. HSE06 often makes so wide a gap too narrow, by a few tenths of an eV or, in the widest, by over 2 eV, so levels may lie further from one edge or both than is given, and one just inside the true gap may be missed. The edges' error also passes into the formation energies of charged states, and of those with a shallow or localised carrier.", "The remaining notes are on the crystal's structure and ground state.", "The gap in r²SCAN is typically 20 to 30% too narrow, by our tests."], "values": {"host_band_gap_eV": 4.18, "stable_charges": [1, 0], "transition_levels": [{"charges": "+1/0", "above_valence_band_eV": 4.15, "below_conduction_band_eV": 0.03, "kind": "shallow donor"}], "formation_energy_with_fermi_level_at_valence_band_top_eV": {"+1": -0.52, "0": 3.63}, "formation_energy_with_fermi_level_in_mid_gap_eV": 1.57, "growth_for_these_energies": {"favours_the_defect": "most", "chemical_potentials_from_elements_at_0_K_eV": {"Na": -1.34}, "in_equilibrium_with": ["solid GaO from our own calculations", "solid NaGaO₂ from the Materials Project"]}}, "structure": {"cell": {"a": 12.255, "b": 3.039, "c": 5.808, "beta": 103.81}, "sites": [["Ga", "4i", 0.0905, 0, 0.2948], ["Ga", "4i", 0.3413, 0, 0.1855], ["O", "4i", 0.1642, 0, 0.6092], ["O", "4i", 0.1733, 0, 0.0635], ["O", "4i", 0.4963, 0, 0.7562]], "relaxed_in": "r²SCAN", "starting_structure": "a measured one from the Crystallography Open Database"}, "ground_state": {"method": "r²SCAN", "program": "our DFT code", "energy_above_hull_meV_per_atom": 0, "magnetic_order": "none"}, "notes_on_the_results": {"notes": ["Aligned by the mean electrostatic potential, HSE06's valence-band top lies 0.85 eV below r²SCAN's, and its conduction-band bottom 0.33 eV above r²SCAN's, whose gap is 3.00 eV with the supercell's settings. Unless it is said below, a deep level stays put while those edges move, so its depth changes by that edge's shift.", "With r²SCAN, VASP also relaxed the states that are stable or nearly so in a larger supercell, of 160 atoms whose images lie 12.2 Å apart, and corrected them likewise. That changed their energies by +0.06 eV at +1. The results include those changes, while the structures and any other state's energy are the first cell's. Counting from the valence-band top, the first cell alone gave (+1/0) shallow, about 0.03 eV from the conduction-band bottom by a hydrogen-like model.", "The level (+1/0) is shallow: no deeper state of its electron was found by a search that began in PBEsol, and a hydrogen-like model with a calculated band mass of 0.26 free-electron masses binds it by roughly 0.03 eV.", "At a charge of +1, it has 4 O at 1.97 to 2.37 Å.", "From its element at 0 K, whatever else that would form, it costs 1.34 eV less.", "O₂ is taken as no richer than at 1000 K and 1 bar, and all else is at 0 K. With the Fermi level less than 0.52 eV above the valence-band top its energy is below zero, so it would form until it had pushed the Fermi level back.", "The functionals r²SCAN and HSE06 agree that this defect can turn positive (a donor level), and that it is stable at a charge of +1 and 0. A level counts here however deep it is, and needn't dope the crystal. The one level that can be compared is (+1/0): r²SCAN and HSE06 make it shallow by the same hydrogen-like model, and differ by under 1% of the gap. These results aren't independent: the hybrid starts from r²SCAN's structures and spins and tries no other charge, and r²SCAN takes HSE06's band edges. The defect wasn't calculated in DD-RSH-CAM.", "Across a series of dopants between the atoms in this crystal, r²SCAN, HSE06 and DD-RSH-CAM mostly agree on the trend of the levels that all three give as values. Among 9 dopants, 30 pairs of those levels have the same charges and lie at least 5% of the gap apart in some functional, and all three put 28 of these pairs in the same order. That leaves out any level that one of them doesn't settle, on which they may agree less. On whether a dopant can turn positive, negative, both or neither anywhere in the gap, they agree for 9 of the 9 whose stable charges all three give."]}, "run_times": {"this_property": ["Our DFT code, r²SCAN single point (10 atoms, 96 k-points): 14 s on 4 vCPUs (Intel Xeon).", "Our DFT code, HSE06 single point with band energies (10 atoms, 72 k-points, bands at 5 k-points): 32 s on 16 vCPUs (Intel Xeon).", "Our DFT code, r²SCAN single point with band energies (10 atoms, 200 k-points, bands at 4 k-points): 5 s on 4 vCPUs (Intel Xeon).", "Our DFT code, r²SCAN DFPT Γ-point phonons, permittivity and Born charges with their ground state (10 atoms, 96 k-points, further k-points of its own for the field's response): 20 s on 16 vCPUs (Intel Xeon).", "pydefect, finite-size charge corrections, 21 runs: 2 s each on 4 vCPUs (AMD EPYC), summing to 42 s.", "Its runs, timed or not, include those on the perfect crystal, and any on an element, but not those behind its hull of competing phases."]}}